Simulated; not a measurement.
{"formula": "WCrMn2Fe2Al2", "space_group": "P-4m2", "property": "altermagnetism and spin splitting", "method": {"name": "r²SCAN", "program": "dft", "known_error": "Its classing of a given order agreed with a second analysis for all 137 antiferromagnets in our tests, so it is as sure as the calculated order and structure."}, "notes": ["In the calculated order, spins are opposed in all of the Cr–Mn pairs at 2.58 Å and in all of the Cr–Fe pairs at 2.63 Å. The real crystal's pattern can be another.", "The values leave out spin–orbit coupling.", "The remaining notes are on the crystal's structure and ground state.", "r²SCAN puts the magnetic metals Cr, Fe and Co too low in energy beside many of their compounds, so one that has been made can seem unstable, most of all where that element is among its competing phases.", "r²SCAN can give a metal moments that are too large, or that the real one lacks, and can choose the wrong order."], "values": {"is_altermagnet": false, "largest_spin_moment_within_a_sphere_μB": 3.26}, "structure": {"cell": {"a": 4.184, "c": 6.2}, "sites": [["W", "1a", 0, 0, 0], ["Cr", "1c", 0.5, 0.5, 0.5], ["Mn", "2g", 0, 0.5, 0.2554], ["Fe", "2g", 0, 0.5, 0.7583], ["Al", "1b", 0.5, 0.5, 0], ["Al", "1d", 0, 0, 0.5]], "relaxed_in": "r²SCAN", "starting_structure": "a calculated one from the Open Quantum Materials Database"}, "ground_state": {"method": "r²SCAN", "program": "dft", "energy_above_hull_meV_per_atom": 112, "magnetic_order": "antiferromagnetic"}, "notes_on_the_results": {"notes": ["It isn't an altermagnet, since a translation takes one spin's atoms to the other's, which makes the two spins' bands the same at every k-point. None of the orders that were searched is one."]}}